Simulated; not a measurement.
{"material": "amorphous Ga₀.₆La₀.₄O₁.₅ on GaN", "family": "amorphous insulators on GaN and silicon carbide", "design": {"channel": "GaN", "host": "Ga", "guest": "La", "share": 0.4, "nitrogen": 0}, "what": "one periodic stack of amorphous Ga₀.₆La₀.₄O₁.₅ and GaN(0001), with two interfaces", "formula": "Ga148La18H18N120O78", "method": "Quenched from the melt with the learned potential PET-MAD, and partly relaxed in r²SCAN with the channel's inner planes held. The barriers use this stack's line-up, HSE06 edges for the channel, and dielectric-dependent PBE0 edges for the vibrating glass. The channel is two mirrored halves, whose backs are capped with hydrogen and face each other across a gap.", "check_against_measurements": {"summary": "Barriers for holes were compared with 18 photoemission values from three groups, mostly of simple oxides on GaN. A change of insulator within one group's values was 0.63 eV off, against 1.03 eV for predicting no change, but among the metal oxides alone it was hardly better than predicting no change. Barriers for electrons failed the same check (1.6 eV off, no better than no change), and oxynitrides, the interface's own dipole and the other properties are unchecked.", "properties": {"barrier for holes": {"bar": "missed, with an error in a change of 0.63 eV, where 0.5 was allowed and predicting no change gives 1.03", "least_change_taken_as_resolved": "0.65 eV"}}, "failed": {"barrier for electrons": "an error in a change of 1.63 eV, against a bar of 0.50 and 1.60 for predicting no change"}}, "known_limit": "Against 12 measured cases on GaN and SiC, ten of this method's conduction edges were within about 0.8 eV, as often high as low. MgO's was about 3 eV too low, and that of an oxide of Al and Ti 1.5 eV too high. So a change in the barrier for electrons between insulators was no better than predicting none.", "caveats": ["By our own rule, a cell is partly crystallised if its cations' strongest Bragg peak is over half a perfect crystal's. Glassy ones have 0.15 to 0.4 of it, and some lie between.", "The hybrid's gaps of these glasses can miss those of real films by about 2 eV either way. Silica's is 9.9 eV against a measured 8.9 (Afanas'ev and Stesmans, 2000), and MgO's barriers on GaN are 2.3 eV for holes and 0.1 for electrons, against a measured 1.2 and 2.8 (Supardan and colleagues, 2019)."], "against_photoemission": "This very pair wasn't compared. In the check's Ga₂O₃ on GaN, the insulator's conduction edge over the channel's valence edge is 0.38 eV below one group's measured value, and the barrier for holes is within 0.1 eV of one group's measured value. This design may miss by another amount.", "quench_ps": 13.8, "partly_crystallised": false, "strongest_bragg_peak_of_the_cations": 0.203, "barriers_ev": {"electrons": 1.929, "holes": 0.112}, "r2scan_gap_at_one_k_point_ev": 1.717, "largest_force_left_ev_angstrom": 0.23, "structure_from_learned_potential": {"lattice_angstrom": [[9.567, 5.524, 0.0], [-9.567, 5.524, 0.0], [0.0, 0.0, 47.578]], "sites_fractional": [["Ga", 0.0015, 0.4985, 0.5869], ["Ga", 0.1637, 0.8324, 0.5875], ["Ga", 0.9989, 0.9972, 0.5885], ["Ga", 0.1621, 0.3279, 0.5923], ["Ga", 0.3315, 0.6639, 0.5874], ["Ga", 0.3344, 0.1701, 0.5937], ["Ga", 0.5045, 0.5003, 0.5944], ["Ga", 0.6659, 0.8322, 0.588], ["Ga", 0.499, 0.9976, 0.5815], ["Ga", 0.6649, 0.3291, 0.59], ["Ga", 0.8297, 0.6622, 0.5873], ["Ga", 0.8345, 0.1629, 0.5891], ["N", 0.1684, 0.669, 0.5746], ["N", 0.3328, 0.0021, 0.5775], ["N", 0.1675, 0.1636, 0.5773], ["N", 0.3337, 0.4956, 0.5786], ["N", 0.4989, 0.8307, 0.5746], ["N", 0.4988, 0.3324, 0.5776], ["N", 0.6634, 0.6652, 0.5761], ["N", 0.833, 0.9969, 0.5753], ["N", 0.6674, 0.1641, 0.5759], ["N", 0.8316, 0.4953, 0.5756], ["N", 0.9979, 0.8309, 0.5752], ["N", 0.9991, 0.3289, 0.5757], ["Ga", 0.1669, 0.6668, 0.5341], ["Ga", 0.3314, 0.0016, 0.5346], ["Ga", 0.1674, 0.1668, 0.5359], ["Ga", 0.3337, 0.4978, 0.5363], ["Ga", 0.5, 0.8313, 0.5334], ["Ga", 0.4993, 0.3335, 0.5363], ["Ga", 0.6651, 0.6653, 0.5351], ["Ga", 0.8337, 0.9997, 0.5346], ["Ga", 0.6691, 0.169, 0.5342], ["Ga", 0.8331, 0.4991, 0.5347], ["Ga", 0.9992, 0.8333, 0.5344], ["Ga", 0.001, 0.3326, 0.535], ["N", 0.0, 0.5, 0.5217], ["N", 0.1667, 0.8333, 0.5217], ["N", 0.0, 0.0, 0.5217], ["N", 0.1667, 0.3333, 0.5217], ["N", 0.3333, 0.6667, 0.5217], ["N", 0.3333, 0.1667, 0.5217], ["N", 0.5, 0.5, 0.5217], ["N", 0.6667, 0.8333, 0.5217], ["N", 0.5, 0.0, 0.5217], ["N", 0.6667, 0.3333, 0.5217], ["N", 0.8333, 0.6667, 0.5217], ["N", 0.8333, 0.1667, 0.5217], ["Ga", 0.0, 0.5, 0.4805], ["Ga", 0.1667, 0.8333, 0.4805], ["Ga", 0.0, 0.0, 0.4805], ["Ga", 0.1667, 0.3333, 0.4805], ["Ga", 0.3333, 0.6667, 0.4805], ["Ga", 0.3333, 0.1667, 0.4805], ["Ga", 0.5, 0.5, 0.4805], ["Ga", 0.6667, 0.8333, 0.4805], ["Ga", 0.5, 0.0, 0.4805], ["Ga", 0.6667, 0.3333, 0.4805], ["Ga", 0.8333, 0.6667, 0.4805], ["Ga", 0.8333, 0.1667, 0.4805], ["N", 0.1667, 0.6667, 0.4671], ["N", 0.3333, 1.0, 0.4671], ["N", 0.1667, 0.1667, 0.4671], ["N", 0.3333, 0.5, 0.4671], ["N", 0.5, 0.8333, 0.4671], ["N", 0.5, 0.3333, 0.4671], ["N", 0.6667, 0.6667, 0.4671], ["N", 0.8333, 1.0, 0.4671], ["N", 0.6667, 0.1667, 0.4671], ["N", 0.8333, 0.5, 0.4671], ["N", 0.0, 0.8333, 0.4671], ["N", 1.0, 0.3333, 0.4671], ["Ga", 0.1667, 0.6667, 0.426], ["Ga", 0.3333, 1.0, 0.426], ["Ga", 0.1667, 0.1667, 0.426], ["Ga", 0.3333, 0.5, 0.426], ["Ga", 0.5, 0.8333, 0.426], ["Ga", 0.5, 0.3333, 0.426], ["Ga", 0.6667, 0.6667, 0.426], ["Ga", 0.8333, 1.0, 0.426], ["Ga", 0.6667, 0.1667, 0.426], ["Ga", 0.8333, 0.5, 0.426], ["Ga", 0.0, 0.8333, 0.426], ["Ga", 1.0, 0.3333, 0.426], ["N", 0.0, 0.5, 0.4125], ["N", 0.1667, 0.8333, 0.4125], ["N", 0.0, 0.0, 0.4125], ["N", 0.1667, 0.3333, 0.4125], ["N", 0.3333, 0.6667, 0.4125], ["N", 0.3333, 0.1667, 0.4125], ["N", 0.5, 0.5, 0.4125], ["N", 0.6667, 0.8333, 0.4125], ["N", 0.5, 0.0, 0.4125], ["N", 0.6667, 0.3333, 0.4125], ["N", 0.8333, 0.6667, 0.4125], ["N", 0.8333, 0.1667, 0.4125], ["Ga", 0.0, 0.5, 0.3714], ["Ga", 0.1667, 0.8333, 0.3714], ["Ga", 0.0, 0.0, 0.3714], ["Ga", 0.1667, 0.3333, 0.3714], ["Ga", 0.3333, 0.6667, 0.3714], ["Ga", 0.3333, 0.1667, 0.3714], ["Ga", 0.5, 0.5, 0.3714], ["Ga", 0.6667, 0.8333, 0.3714], ["Ga", 0.5, 0.0, 0.3714], ["Ga", 0.6667, 0.3333, 0.3714], ["Ga", 0.8333, 0.6667, 0.3714], ["Ga", 0.8333, 0.1667, 0.3714], ["N", 0.1667, 0.6667, 0.3579], ["N", 0.3333, 1.0, 0.3579], ["N", 0.1667, 0.1667, 0.3579], ["N", 0.3333, 0.5, 0.3579], ["N", 0.5, 0.8333, 0.3579], ["N", 0.5, 0.3333, 0.3579], ["N", 0.6667, 0.6667, 0.3579], ["N", 0.8333, 1.0, 0.3579], ["N", 0.6667, 0.1667, 0.3579], ["N", 0.8333, 0.5, 0.3579], ["N", 0.0, 0.8333, 0.3579], ["N", 1.0, 0.3333, 0.3579], ["H", 0.3333, 1.0, 0.3365], ["H", 0.1667, 0.1667, 0.3365], ["H", 0.3333, 0.5, 0.3365], ["H", 0.5, 0.8333, 0.3365], ["H", 0.6667, 0.6667, 0.3365], ["H", 0.6667, 0.1667, 0.3365], ["H", 0.8333, 0.5, 0.3365], ["H", 0.0, 0.8333, 0.3365], ["H", 1.0, 0.3333, 0.3365], ["Ga", 0.9989, 0.4963, 0.0005], ["Ga", 0.1654, 0.8338, 0.9988], ["Ga", 0.004, 0.0022, 0.998], ["Ga", 0.1687, 0.3336, 0.0015], ["Ga", 0.335, 0.6662, 0.0074], ["Ga", 0.3341, 0.1692, 0.0011], ["Ga", 0.5023, 0.5001, 0.0016], ["Ga", 0.6742, 0.8342, 0.9993], ["Ga", 0.4986, 0.9995, 0.0023], ["Ga", 0.6678, 0.3315, 0.998], ["Ga", 0.8343, 0.6655, 0.0003], ["Ga", 0.8339, 0.1633, 0.0033], ["N", 0.1661, 0.6658, 0.0127], ["N", 0.3305, 0.9988, 0.0142], ["N", 0.1682, 0.1681, 0.014], ["N", 0.3353, 0.4998, 0.0147], ["N", 0.5046, 0.8328, 0.0133], ["N", 0.5042, 0.3341, 0.0134], ["N", 0.669, 0.6667, 0.0138], ["N", 0.8359, 0.997, 0.0142], ["N", 0.6663, 0.1664, 0.0139], ["N", 0.8341, 0.4986, 0.0131], ["N", 0.0001, 0.832, 0.0127], ["N", 0.002, 0.334, 0.0146], ["Ga", 0.1647, 0.6669, 0.0552], ["Ga", 0.3322, 0.9998, 0.0549], ["Ga", 0.1662, 0.1659, 0.0547], ["Ga", 0.3337, 0.4983, 0.056], ["Ga", 0.5029, 0.8349, 0.0554], ["Ga", 0.5011, 0.3331, 0.0546], ["Ga", 0.6675, 0.6671, 0.0547], ["Ga", 0.8344, 0.9991, 0.0548], ["Ga", 0.6671, 0.1679, 0.0549], ["Ga", 0.8326, 0.4994, 0.0544], ["Ga", 0.9999, 0.8337, 0.054], ["Ga", 0.0004, 0.3336, 0.0553], ["N", 0.0, 0.5, 0.068], ["N", 0.1667, 0.8333, 0.068], ["N", 0.0, 0.0, 0.068], ["N", 0.1667, 0.3333, 0.068], ["N", 0.3333, 0.6667, 0.068], ["N", 0.3333, 0.1667, 0.068], ["N", 0.5, 0.5, 0.068], ["N", 0.6667, 0.8333, 0.068], ["N", 0.5, 0.0, 0.068], ["N", 0.6667, 0.3333, 0.068], ["N", 0.8333, 0.6667, 0.068], ["N", 0.8333, 0.1667, 0.068], ["Ga", 0.0, 0.5, 0.1092], ["Ga", 0.1667, 0.8333, 0.1092], ["Ga", 0.0, 0.0, 0.1092], ["Ga", 0.1667, 0.3333, 0.1092], ["Ga", 0.3333, 0.6667, 0.1092], ["Ga", 0.3333, 0.1667, 0.1092], ["Ga", 0.5, 0.5, 0.1092], ["Ga", 0.6667, 0.8333, 0.1092], ["Ga", 0.5, 0.0, 0.1092], ["Ga", 0.6667, 0.3333, 0.1092], ["Ga", 0.8333, 0.6667, 0.1092], ["Ga", 0.8333, 0.1667, 0.1092], ["N", 0.1667, 0.6667, 0.1226], ["N", 0.3333, 1.0, 0.1226], ["N", 0.1667, 0.1667, 0.1226], ["N", 0.3333, 0.5, 0.1226], ["N", 0.5, 0.8333, 0.1226], ["N", 0.5, 0.3333, 0.1226], ["N", 0.6667, 0.6667, 0.1226], ["N", 0.8333, 1.0, 0.1226], ["N", 0.6667, 0.1667, 0.1226], ["N", 0.8333, 0.5, 0.1226], ["N", 0.0, 0.8333, 0.1226], ["N", 1.0, 0.3333, 0.1226], ["Ga", 0.1667, 0.6667, 0.1638], ["Ga", 0.3333, 1.0, 0.1638], ["Ga", 0.1667, 0.1667, 0.1638], ["Ga", 0.3333, 0.5, 0.1638], ["Ga", 0.5, 0.8333, 0.1638], ["Ga", 0.5, 0.3333, 0.1638], ["Ga", 0.6667, 0.6667, 0.1638], ["Ga", 0.8333, 1.0, 0.1638], ["Ga", 0.6667, 0.1667, 0.1638], ["Ga", 0.8333, 0.5, 0.1638], ["Ga", 0.0, 0.8333, 0.1638], ["Ga", 1.0, 0.3333, 0.1638], ["N", 0.0, 0.5, 0.1772], ["N", 0.1667, 0.8333, 0.1772], ["N", 0.0, 0.0, 0.1772], ["N", 0.1667, 0.3333, 0.1772], ["N", 0.3333, 0.6667, 0.1772], ["N", 0.3333, 0.1667, 0.1772], ["N", 0.5, 0.5, 0.1772], ["N", 0.6667, 0.8333, 0.1772], ["N", 0.5, 0.0, 0.1772], ["N", 0.6667, 0.3333, 0.1772], ["N", 0.8333, 0.6667, 0.1772], ["N", 0.8333, 0.1667, 0.1772], ["Ga", 0.0, 0.5, 0.2184], ["Ga", 0.1667, 0.8333, 0.2184], ["Ga", 0.0, 0.0, 0.2184], ["Ga", 0.1667, 0.3333, 0.2184], ["Ga", 0.3333, 0.6667, 0.2184], ["Ga", 0.3333, 0.1667, 0.2184], ["Ga", 0.5, 0.5, 0.2184], ["Ga", 0.6667, 0.8333, 0.2184], ["Ga", 0.5, 0.0, 0.2184], ["Ga", 0.6667, 0.3333, 0.2184], ["Ga", 0.8333, 0.6667, 0.2184], ["Ga", 0.8333, 0.1667, 0.2184], ["N", 0.1667, 0.6667, 0.2318], ["N", 0.3333, 1.0, 0.2318], ["N", 0.1667, 0.1667, 0.2318], ["N", 0.3333, 0.5, 0.2318], ["N", 0.5, 0.8333, 0.2318], ["N", 0.5, 0.3333, 0.2318], ["N", 0.6667, 0.6667, 0.2318], ["N", 0.8333, 1.0, 0.2318], ["N", 0.6667, 0.1667, 0.2318], ["N", 0.8333, 0.5, 0.2318], ["N", 0.0, 0.8333, 0.2318], ["N", 1.0, 0.3333, 0.2318], ["H", 0.3333, 1.0, 0.2532], ["H", 0.1667, 0.1667, 0.2532], ["H", 0.3333, 0.5, 0.2532], ["H", 0.5, 0.8333, 0.2532], ["H", 0.6667, 0.6667, 0.2532], ["H", 0.6667, 0.1667, 0.2532], ["H", 0.8333, 0.5, 0.2532], ["H", 0.0, 0.8333, 0.2532], ["H", 1.0, 0.3333, 0.2532], ["O", 0.3416, 0.7093, 0.6257], ["Ga", 0.5092, 0.5242, 0.678], ["La", 0.3471, 0.3498, 0.9294], ["O", 0.337, 0.3943, 0.8023], ["O", 0.6927, 0.8261, 0.9607], ["La", 0.4874, 0.4971, 0.762], ["Ga", 0.24, 0.2414, 0.6523], ["O", 0.9563, 0.8512, 0.894], ["O", 0.8957, 0.7515, 0.7548], ["O", 0.4985, 0.5136, 0.9632], ["Ga", 0.9849, 0.3129, 0.8238], ["Ga", 0.3226, 0.5475, 0.8123], ["La", 0.1489, 0.1739, 0.7822], ["O", 0.2309, 0.9068, 0.712], ["O", 0.6385, 0.4366, 0.8371], ["Ga", 0.4587, 0.0562, 0.7952], ["Ga", 0.8266, 0.9908, 0.6435], ["O", 0.547, 0.5134, 0.6318], ["Ga", 0.004, 0.3192, 0.9504], ["O", 0.1754, 0.3604, 0.963], ["Ga", 0.3298, 0.7494, 0.7612], ["O", 0.18, 0.0407, 0.7508], ["O", 0.621, 0.6342, 0.9101], ["O", 0.6338, 0.9259, 0.8149], ["O", 0.1542, 0.4877, 0.8301], ["O", 0.1521, 0.6614, 0.6775], ["O", 0.6567, 0.9137, 0.7285], ["O", 0.3594, 0.725, 0.7226], ["O", 0.9658, 0.2441, 0.9153], ["O", 0.4846, 0.1654, 0.7177], ["Ga", 0.5352, 0.7495, 0.7126], ["O", 0.3109, 0.9071, 0.812], ["O", 0.654, 0.8639, 0.6264], ["O", 0.6564, 0.2, 0.8905], ["O", 0.6632, 0.6875, 0.7926], ["O", 0.4808, 0.3296, 0.896], ["O", 0.8133, 0.639, 0.9605], ["La", 0.462, 0.7134, 0.8883], ["O", 0.2433, 0.3514, 0.7432], ["Ga", 0.1978, 0.3108, 0.7062], ["Ga", 0.734, 0.3715, 0.8162], ["O", 0.0622, 0.3594, 0.7009], ["O", 0.4232, 0.9447, 0.7613], ["O", 0.9864, 0.4776, 0.9608], ["Ga", 0.4966, 0.804, 0.6485], ["O", 0.9653, 0.7785, 0.6798], ["La", 0.1189, 0.7704, 0.9088], ["O", 0.1527, 0.1456, 0.6858], ["O", 0.9298, 0.1087, 0.7346], ["O", 0.4532, 0.6201, 0.8412], ["Ga", 0.7903, 0.0677, 0.7075], ["Ga", 0.3244, 0.9238, 0.8504], ["O", 0.0509, 0.5099, 0.6237], ["Ga", 0.1706, 0.6756, 0.6394], ["La", 0.0126, 0.3953, 0.7463], ["Ga", 0.8419, 0.5664, 0.7538], ["O", 0.3449, 0.1733, 0.9624], ["O", 0.8849, 0.3935, 0.8386], ["Ga", 0.337, 0.0361, 0.7402], ["O", 0.528, 0.7054, 0.6744], ["Ga", 0.3342, 0.0111, 0.9508], ["O", 0.7396, 0.1717, 0.6858], ["O", 0.019, 0.012, 0.9605], ["Ga", 0.9808, 0.8115, 0.6425], ["La", 0.3832, 0.3256, 0.8476], ["O", 0.4823, 0.9931, 0.9641], ["Ga", 0.835, 0.4926, 0.9441], ["La", 0.9492, 0.3337, 0.6593], ["La", 0.0746, 0.6625, 0.8141], ["La", 0.8862, 0.9715, 0.9241], ["Ga", 0.4781, 0.1662, 0.89], ["O", 0.8618, 0.4873, 0.6652], ["O", 0.1875, 0.1371, 0.8289], ["O", 0.9504, 0.1805, 0.8513], ["La", 0.7539, 0.6071, 0.8738], ["O", 0.8334, 0.1442, 0.6273], ["O", 0.4408, 0.9097, 0.669], ["O", 0.7561, 0.2302, 0.7498], ["O", 0.1808, 0.8426, 0.9602], ["La", 0.0801, 0.4214, 0.8825], ["O", 0.9787, 0.2583, 0.7882], ["Ga", 0.9688, 0.6192, 0.6902], ["O", 0.4558, 0.8887, 0.8654], ["O", 0.1442, 0.7967, 0.8601], ["La", 0.0126, 0.9489, 0.7158], ["O", 0.7299, 0.796, 0.855], ["O", 0.1412, 0.8188, 0.627], ["O", 0.3568, 0.0148, 0.9128], ["O", 0.2813, 0.4117, 0.8872], ["O", 0.3962, 0.1129, 0.8556], ["O", 0.929, 0.7507, 0.8215], ["O", 0.3227, 0.4008, 0.6762], ["O", 0.6576, 0.4436, 0.7478], ["La", 0.991, 0.9606, 0.8466], ["O", 0.3341, 0.1698, 0.6327], ["Ga", 0.6584, 0.6546, 0.9474], ["O", 0.6378, 0.1733, 0.8107], ["Ga", 0.8548, 0.7886, 0.7899], ["O", 0.834, 0.6575, 0.6261], ["O", 0.6881, 0.3328, 0.959], ["O", 0.892, 0.5495, 0.9083], ["O", 0.2267, 0.6357, 0.902], ["O", 0.6718, 0.3198, 0.6281], ["Ga", 0.6103, 0.2604, 0.7463], ["Ga", 0.708, 0.4888, 0.6454], ["Ga", 0.6173, 0.7575, 0.8235], ["O", 0.945, 0.5511, 0.7252], ["O", 0.9195, 0.9754, 0.7957], ["O", 0.1371, 0.2924, 0.63], ["O", 0.6804, 0.9543, 0.9033], ["O", 0.6019, 0.4257, 0.6781], ["O", 0.5361, 0.587, 0.7177], ["Ga", 0.3026, 0.8107, 0.6962], ["O", 0.1478, 0.6325, 0.7703], ["O", 0.8608, 0.4912, 0.7878], ["La", 0.6662, 0.1119, 0.9327], ["O", 0.4527, 0.1902, 0.7724], ["La", 0.5428, 0.1793, 0.671], ["La", 0.7508, 0.0387, 0.7739], ["La", 0.6917, 0.0656, 0.8562], ["O", 0.8394, 0.9756, 0.6805], ["O", 0.9658, 0.9595, 0.6277], ["O", 0.8497, 0.1635, 0.9651], ["O", 0.4063, 0.6632, 0.782]]}, "structure_after_r2scan": {"lattice_angstrom": [[9.567, 5.524, 0.0], [-9.567, 5.524, 0.0], [0.0, 0.0, 47.578]], "sites_fractional": [["Ga", 0.0002, 0.4994, 0.5869], ["Ga", 0.1626, 0.8331, 0.5879], ["Ga", 0.9977, 0.9988, 0.589], ["Ga", 0.1612, 0.3296, 0.5925], ["Ga", 0.3306, 0.6642, 0.5879], ["Ga", 0.3334, 0.1722, 0.5938], ["Ga", 0.504, 0.5003, 0.5931], ["Ga", 0.665, 0.8329, 0.5886], ["Ga", 0.499, 0.9985, 0.5824], ["Ga", 0.6635, 0.3301, 0.5902], ["Ga", 0.8289, 0.6643, 0.5873], ["Ga", 0.834, 0.164, 0.589], ["N", 0.1681, 0.6704, 0.5745], ["N", 0.3324, 0.003, 0.5776], ["N", 0.1662, 0.1646, 0.5772], ["N", 0.3326, 0.4968, 0.5781], ["N", 0.4981, 0.8312, 0.5748], ["N", 0.4976, 0.3314, 0.5768], ["N", 0.6635, 0.6675, 0.5755], ["N", 0.832, 0.9975, 0.5753], ["N", 0.6668, 0.165, 0.5757], ["N", 0.8308, 0.4969, 0.5755], ["N", 0.9978, 0.8331, 0.5752], ["N", 0.9987, 0.3302, 0.5755], ["Ga", 0.167, 0.6672, 0.5343], ["Ga", 0.3315, 0.0017, 0.5351], ["Ga", 0.1671, 0.167, 0.5362], ["Ga", 0.3334, 0.4979, 0.5365], ["Ga", 0.5, 0.8316, 0.5339], ["Ga", 0.4991, 0.3333, 0.5362], ["Ga", 0.6652, 0.6659, 0.5351], ["Ga", 0.8336, 0.9997, 0.5349], ["Ga", 0.6689, 0.1689, 0.5345], ["Ga", 0.8327, 0.4993, 0.5349], ["Ga", 0.9991, 0.8335, 0.5347], ["Ga", 0.0009, 0.3326, 0.5351], ["N", 0.0, 0.5, 0.5217], ["N", 0.1667, 0.8333, 0.5217], ["N", 0.0, 0.0, 0.5217], ["N", 0.1667, 0.3333, 0.5217], ["N", 0.3333, 0.6667, 0.5217], ["N", 0.3333, 0.1667, 0.5217], ["N", 0.5, 0.5, 0.5217], ["N", 0.6667, 0.8333, 0.5217], ["N", 0.5, 0.0, 0.5217], ["N", 0.6667, 0.3333, 0.5217], ["N", 0.8333, 0.6667, 0.5217], ["N", 0.8333, 0.1667, 0.5217], ["Ga", 0.0, 0.5, 0.4805], ["Ga", 0.1667, 0.8333, 0.4805], ["Ga", 0.0, 0.0, 0.4805], ["Ga", 0.1667, 0.3333, 0.4805], ["Ga", 0.3333, 0.6667, 0.4805], ["Ga", 0.3333, 0.1667, 0.4805], ["Ga", 0.5, 0.5, 0.4805], ["Ga", 0.6667, 0.8333, 0.4805], ["Ga", 0.5, 0.0, 0.4805], ["Ga", 0.6667, 0.3333, 0.4805], ["Ga", 0.8333, 0.6667, 0.4805], ["Ga", 0.8333, 0.1667, 0.4805], ["N", 0.1667, 0.6667, 0.4671], ["N", 0.3333, 1.0, 0.4671], ["N", 0.1667, 0.1667, 0.4671], ["N", 0.3333, 0.5, 0.4671], ["N", 0.5, 0.8333, 0.4671], ["N", 0.5, 0.3333, 0.4671], ["N", 0.6667, 0.6667, 0.4671], ["N", 0.8333, 1.0, 0.4671], ["N", 0.6667, 0.1667, 0.4671], ["N", 0.8333, 0.5, 0.4671], ["N", 0.0, 0.8333, 0.4671], ["N", 1.0, 0.3333, 0.4671], ["Ga", 0.1667, 0.6667, 0.426], ["Ga", 0.3333, 1.0, 0.426], ["Ga", 0.1667, 0.1667, 0.426], ["Ga", 0.3333, 0.5, 0.426], ["Ga", 0.5, 0.8333, 0.426], ["Ga", 0.5, 0.3333, 0.426], ["Ga", 0.6667, 0.6667, 0.426], ["Ga", 0.8333, 1.0, 0.426], ["Ga", 0.6667, 0.1667, 0.426], ["Ga", 0.8333, 0.5, 0.426], ["Ga", 0.0, 0.8333, 0.426], ["Ga", 1.0, 0.3333, 0.426], ["N", 0.0, 0.5, 0.4125], ["N", 0.1667, 0.8333, 0.4125], ["N", 0.0, 0.0, 0.4125], ["N", 0.1667, 0.3333, 0.4125], ["N", 0.3333, 0.6667, 0.4125], ["N", 0.3333, 0.1667, 0.4125], ["N", 0.5, 0.5, 0.4125], ["N", 0.6667, 0.8333, 0.4125], ["N", 0.5, 0.0, 0.4125], ["N", 0.6667, 0.3333, 0.4125], ["N", 0.8333, 0.6667, 0.4125], ["N", 0.8333, 0.1667, 0.4125], ["Ga", 0.0, 0.5, 0.3714], ["Ga", 0.1667, 0.8333, 0.3714], ["Ga", 0.0, 0.0, 0.3714], ["Ga", 0.1667, 0.3333, 0.3714], ["Ga", 0.3333, 0.6667, 0.3714], ["Ga", 0.3333, 0.1667, 0.3714], ["Ga", 0.5, 0.5, 0.3714], ["Ga", 0.6667, 0.8333, 0.3714], ["Ga", 0.5, 0.0, 0.3714], ["Ga", 0.6667, 0.3333, 0.3714], ["Ga", 0.8333, 0.6667, 0.3714], ["Ga", 0.8333, 0.1667, 0.3714], ["N", 0.1667, 0.6667, 0.3579], ["N", 0.3333, 1.0, 0.3579], ["N", 0.1667, 0.1667, 0.3579], ["N", 0.3333, 0.5, 0.3579], ["N", 0.5, 0.8333, 0.3579], ["N", 0.5, 0.3333, 0.3579], ["N", 0.6667, 0.6667, 0.3579], ["N", 0.8333, 1.0, 0.3579], ["N", 0.6667, 0.1667, 0.3579], ["N", 0.8333, 0.5, 0.3579], ["N", 0.0, 0.8333, 0.3579], ["N", 1.0, 0.3333, 0.3579], ["H", 0.3333, 1.0, 0.3365], ["H", 0.1667, 0.1667, 0.3365], ["H", 0.3333, 0.5, 0.3365], ["H", 0.5, 0.8333, 0.3365], ["H", 0.6667, 0.6667, 0.3365], ["H", 0.6667, 0.1667, 0.3365], ["H", 0.8333, 0.5, 0.3365], ["H", 0.0, 0.8333, 0.3365], ["H", 1.0, 0.3333, 0.3365], ["Ga", 0.9994, 0.4992, 0.0011], ["Ga", 0.1661, 0.8367, 0.9984], ["Ga", 0.0036, 0.0041, 0.9982], ["Ga", 0.1681, 0.3347, 0.0007], ["Ga", 0.3352, 0.6673, 0.0065], ["Ga", 0.3346, 0.1724, 0.0003], ["Ga", 0.5022, 0.502, 0.0024], ["Ga", 0.6745, 0.836, 0.9988], ["Ga", 0.4988, 0.002, 0.0013], ["Ga", 0.6681, 0.3336, 0.998], ["Ga", 0.8336, 0.6679, 0.0002], ["Ga", 0.8329, 0.1643, 0.0029], ["N", 0.1675, 0.6689, 0.0129], ["N", 0.3313, 0.0016, 0.0139], ["N", 0.169, 0.1706, 0.014], ["N", 0.3336, 0.5006, 0.015], ["N", 0.5043, 0.8349, 0.0129], ["N", 0.5045, 0.3356, 0.0136], ["N", 0.6696, 0.6695, 0.0143], ["N", 0.8353, 0.9989, 0.0143], ["N", 0.666, 0.1683, 0.0139], ["N", 0.8338, 0.5009, 0.0134], ["N", 0.0003, 0.8337, 0.0128], ["N", 0.0018, 0.3353, 0.0145], ["Ga", 0.1651, 0.6675, 0.0549], ["Ga", 0.3324, 0.0004, 0.0544], ["Ga", 0.1666, 0.1665, 0.0544], ["Ga", 0.3329, 0.4983, 0.0558], ["Ga", 0.503, 0.8354, 0.0549], ["Ga", 0.5009, 0.3328, 0.0544], ["Ga", 0.6679, 0.6678, 0.0547], ["Ga", 0.8341, 0.9993, 0.0546], ["Ga", 0.6666, 0.1679, 0.0546], ["Ga", 0.8323, 0.4998, 0.0543], ["Ga", 0.9999, 0.8338, 0.0538], ["Ga", 0.0005, 0.3336, 0.055], ["N", 0.0, 0.5, 0.068], ["N", 0.1667, 0.8333, 0.068], ["N", 0.0, 0.0, 0.068], ["N", 0.1667, 0.3333, 0.068], ["N", 0.3333, 0.6667, 0.068], ["N", 0.3333, 0.1667, 0.068], ["N", 0.5, 0.5, 0.068], ["N", 0.6667, 0.8333, 0.068], ["N", 0.5, 0.0, 0.068], ["N", 0.6667, 0.3333, 0.068], ["N", 0.8333, 0.6667, 0.068], ["N", 0.8333, 0.1667, 0.068], ["Ga", 0.0, 0.5, 0.1092], ["Ga", 0.1667, 0.8333, 0.1092], ["Ga", 0.0, 0.0, 0.1092], ["Ga", 0.1667, 0.3333, 0.1092], ["Ga", 0.3333, 0.6667, 0.1092], ["Ga", 0.3333, 0.1667, 0.1092], ["Ga", 0.5, 0.5, 0.1092], ["Ga", 0.6667, 0.8333, 0.1092], ["Ga", 0.5, 0.0, 0.1092], ["Ga", 0.6667, 0.3333, 0.1092], ["Ga", 0.8333, 0.6667, 0.1092], ["Ga", 0.8333, 0.1667, 0.1092], ["N", 0.1667, 0.6667, 0.1226], ["N", 0.3333, 1.0, 0.1226], ["N", 0.1667, 0.1667, 0.1226], ["N", 0.3333, 0.5, 0.1226], ["N", 0.5, 0.8333, 0.1226], ["N", 0.5, 0.3333, 0.1226], ["N", 0.6667, 0.6667, 0.1226], ["N", 0.8333, 1.0, 0.1226], ["N", 0.6667, 0.1667, 0.1226], ["N", 0.8333, 0.5, 0.1226], ["N", 0.0, 0.8333, 0.1226], ["N", 1.0, 0.3333, 0.1226], ["Ga", 0.1667, 0.6667, 0.1638], ["Ga", 0.3333, 1.0, 0.1638], ["Ga", 0.1667, 0.1667, 0.1638], ["Ga", 0.3333, 0.5, 0.1638], ["Ga", 0.5, 0.8333, 0.1638], ["Ga", 0.5, 0.3333, 0.1638], ["Ga", 0.6667, 0.6667, 0.1638], ["Ga", 0.8333, 1.0, 0.1638], ["Ga", 0.6667, 0.1667, 0.1638], ["Ga", 0.8333, 0.5, 0.1638], ["Ga", 0.0, 0.8333, 0.1638], ["Ga", 1.0, 0.3333, 0.1638], ["N", 0.0, 0.5, 0.1772], ["N", 0.1667, 0.8333, 0.1772], ["N", 0.0, 0.0, 0.1772], ["N", 0.1667, 0.3333, 0.1772], ["N", 0.3333, 0.6667, 0.1772], ["N", 0.3333, 0.1667, 0.1772], ["N", 0.5, 0.5, 0.1772], ["N", 0.6667, 0.8333, 0.1772], ["N", 0.5, 0.0, 0.1772], ["N", 0.6667, 0.3333, 0.1772], ["N", 0.8333, 0.6667, 0.1772], ["N", 0.8333, 0.1667, 0.1772], ["Ga", 0.0, 0.5, 0.2184], ["Ga", 0.1667, 0.8333, 0.2184], ["Ga", 0.0, 0.0, 0.2184], ["Ga", 0.1667, 0.3333, 0.2184], ["Ga", 0.3333, 0.6667, 0.2184], ["Ga", 0.3333, 0.1667, 0.2184], ["Ga", 0.5, 0.5, 0.2184], ["Ga", 0.6667, 0.8333, 0.2184], ["Ga", 0.5, 0.0, 0.2184], ["Ga", 0.6667, 0.3333, 0.2184], ["Ga", 0.8333, 0.6667, 0.2184], ["Ga", 0.8333, 0.1667, 0.2184], ["N", 0.1667, 0.6667, 0.2318], ["N", 0.3333, 1.0, 0.2318], ["N", 0.1667, 0.1667, 0.2318], ["N", 0.3333, 0.5, 0.2318], ["N", 0.5, 0.8333, 0.2318], ["N", 0.5, 0.3333, 0.2318], ["N", 0.6667, 0.6667, 0.2318], ["N", 0.8333, 1.0, 0.2318], ["N", 0.6667, 0.1667, 0.2318], ["N", 0.8333, 0.5, 0.2318], ["N", 0.0, 0.8333, 0.2318], ["N", 1.0, 0.3333, 0.2318], ["H", 0.3333, 1.0, 0.2532], ["H", 0.1667, 0.1667, 0.2532], ["H", 0.3333, 0.5, 0.2532], ["H", 0.5, 0.8333, 0.2532], ["H", 0.6667, 0.6667, 0.2532], ["H", 0.6667, 0.1667, 0.2532], ["H", 0.8333, 0.5, 0.2532], ["H", 0.0, 0.8333, 0.2532], ["H", 1.0, 0.3333, 0.2532], ["O", 0.3394, 0.7071, 0.626], ["Ga", 0.5056, 0.5247, 0.683], ["La", 0.3544, 0.3688, 0.9283], ["O", 0.3137, 0.3975, 0.8029], ["O", 0.6929, 0.8297, 0.9603], ["La", 0.4724, 0.4856, 0.7634], ["Ga", 0.2373, 0.2455, 0.6528], ["O", 0.9929, 0.9123, 0.896], ["O", 0.8667, 0.7376, 0.7476], ["O", 0.4944, 0.5214, 0.9649], ["Ga", 0.978, 0.3276, 0.824], ["Ga", 0.3188, 0.5623, 0.8125], ["La", 0.128, 0.173, 0.7807], ["O", 0.2103, 0.8946, 0.711], ["O", 0.5992, 0.401, 0.8336], ["Ga", 0.438, 0.0539, 0.7935], ["Ga", 0.8234, 0.9938, 0.6441], ["O", 0.5448, 0.5102, 0.6297], ["Ga", 0.9995, 0.3258, 0.9507], ["O", 0.1714, 0.3628, 0.9625], ["Ga", 0.3176, 0.7474, 0.7605], ["O", 0.1651, 0.0398, 0.7495], ["O", 0.5879, 0.6053, 0.9119], ["O", 0.7024, 0.922, 0.8253], ["O", 0.1479, 0.5008, 0.8306], ["O", 0.1445, 0.661, 0.6771], ["O", 0.652, 0.9185, 0.7292], ["O", 0.3537, 0.727, 0.7221], ["O", 0.9455, 0.2569, 0.9157], ["O", 0.4628, 0.1554, 0.7165], ["Ga", 0.531, 0.754, 0.7138], ["O", 0.2986, 0.8984, 0.8104], ["O", 0.6512, 0.8647, 0.6267], ["O", 0.6459, 0.2188, 0.8894], ["O", 0.6554, 0.6725, 0.7923], ["O", 0.4687, 0.3273, 0.8927], ["O", 0.809, 0.6416, 0.9608], ["La", 0.4554, 0.7244, 0.8875], ["O", 0.2327, 0.3538, 0.7428], ["Ga", 0.1872, 0.3121, 0.7058], ["Ga", 0.7124, 0.3602, 0.8122], ["O", 0.0578, 0.3666, 0.6992], ["O", 0.405, 0.9435, 0.7599], ["O", 0.987, 0.4851, 0.9618], ["Ga", 0.494, 0.8004, 0.6494], ["O", 0.9539, 0.7826, 0.6798], ["La", 0.1108, 0.7856, 0.9075], ["O", 0.1445, 0.1471, 0.6855], ["O", 0.9226, 0.1286, 0.7337], ["O", 0.4496, 0.6261, 0.8417], ["Ga", 0.7753, 0.0787, 0.7085], ["Ga", 0.3055, 0.9169, 0.8485], ["O", 0.049, 0.5101, 0.6233], ["Ga", 0.1676, 0.6745, 0.6395], ["La", 0.9956, 0.3882, 0.7452], ["Ga", 0.8171, 0.5541, 0.7497], ["O", 0.3459, 0.1803, 0.9617], ["O", 0.8667, 0.4047, 0.8363], ["Ga", 0.314, 0.0258, 0.7383], ["O", 0.5314, 0.7072, 0.6756], ["Ga", 0.3338, 0.017, 0.9502], ["O", 0.7244, 0.1762, 0.6848], ["O", 0.018, 0.0184, 0.9612], ["Ga", 0.9768, 0.813, 0.6426], ["La", 0.3422, 0.3122, 0.8464], ["O", 0.4855, 0.0029, 0.9632], ["Ga", 0.8377, 0.4998, 0.9451], ["La", 0.9356, 0.337, 0.6595], ["La", 0.0549, 0.6578, 0.8111], ["La", 0.89, 0.994, 0.9243], ["Ga", 0.4586, 0.158, 0.8872], ["O", 0.8589, 0.4987, 0.6635], ["O", 0.1507, 0.1294, 0.8283], ["O", 0.9436, 0.2113, 0.854], ["La", 0.6992, 0.5153, 0.8761], ["O", 0.8322, 0.1464, 0.6269], ["O", 0.434, 0.9069, 0.6685], ["O", 0.7352, 0.2173, 0.7473], ["O", 0.1809, 0.8485, 0.96], ["La", 0.0703, 0.4342, 0.8827], ["O", 0.9578, 0.258, 0.7893], ["Ga", 0.9634, 0.6259, 0.6898], ["O", 0.4472, 0.898, 0.8635], ["O", 0.121, 0.7977, 0.8584], ["La", 0.9899, 0.951, 0.7158], ["O", 0.7339, 0.7182, 0.8568], ["O", 0.1368, 0.8175, 0.627], ["O", 0.3508, 0.0158, 0.9122], ["O", 0.2627, 0.409, 0.8887], ["O", 0.3685, 0.105, 0.854], ["O", 0.9421, 0.7764, 0.8116], ["O", 0.3214, 0.4034, 0.677], ["O", 0.6342, 0.4318, 0.7435], ["La", 0.9663, 0.9326, 0.8465], ["O", 0.3301, 0.1717, 0.6326], ["Ga", 0.6524, 0.657, 0.9471], ["O", 0.6234, 0.1555, 0.8085], ["Ga", 0.841, 0.7882, 0.7826], ["O", 0.8295, 0.6624, 0.6256], ["O", 0.6881, 0.3387, 0.959], ["O", 0.8912, 0.549, 0.909], ["O", 0.2279, 0.656, 0.9009], ["O", 0.667, 0.3196, 0.6281], ["Ga", 0.591, 0.2504, 0.7448], ["Ga", 0.6996, 0.4909, 0.645], ["Ga", 0.6324, 0.7311, 0.8273], ["O", 0.9289, 0.5396, 0.7232], ["O", 0.9033, 0.9735, 0.7822], ["O", 0.1365, 0.2961, 0.6299], ["O", 0.6753, 0.9625, 0.9012], ["O", 0.5959, 0.4274, 0.678], ["O", 0.5308, 0.5922, 0.7204], ["Ga", 0.2949, 0.8097, 0.6957], ["O", 0.1364, 0.6259, 0.7691], ["O", 0.8362, 0.4821, 0.7843], ["La", 0.6661, 0.1253, 0.9304], ["O", 0.4424, 0.1955, 0.7725], ["La", 0.5266, 0.1774, 0.6705], ["La", 0.7359, 0.0355, 0.7749], ["La", 0.689, 0.0815, 0.8545], ["O", 0.8299, 0.9873, 0.6812], ["O", 0.9623, 0.9616, 0.6279], ["O", 0.8446, 0.1679, 0.965], ["O", 0.4049, 0.676, 0.7823]]}, "definitions": "The barrier for holes is the channel's valence edge less the insulator's, and that for electrons is the insulator's conduction edge less the channel's. By our own rule, the glass's valence edge passes over one filled level for every 20 anions, which in oxides usually puts it 0.2 to 0.7 eV under the highest, and with nitrogen can put it further. Its conduction edge passes over up to as many empty levels that are spread over fewer than ten atoms.", "run_times": ["r²SCAN and HSE06 on the channel's crystal (4 atoms): 11 s on 16 vCPUs (Intel Xeon).", "melt, quench and vibrations of the glass with PET-MAD, 6 runs (105 atoms): 949 to 1,960 s each on 4 vCPUs (AMD EPYC, Intel Xeon).", "r²SCAN relaxation of the glass in the DFT code, 6 runs (105 atoms): 133 to 322 s each on 16 vCPUs (AMD EPYC).", "levels of the glass in the DFT code, once with HSE06 and twice with dielectric-dependent PBE0, 6 runs (105 atoms): 443 to 688 s each on 16 vCPUs (AMD EPYC, Intel Xeon).", "melt and quench of the insulator on the channel with PET-MAD, 10 runs (292 atoms): 711 to 6,301 s each on 16 vCPUs (AMD EPYC, Intel Xeon).", "r²SCAN relaxation of the stack in the DFT code, 10 runs (382 atoms): 344 to 1,364 s each on 16 vCPUs (AMD EPYC, Intel Xeon)."]}